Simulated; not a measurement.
{"material": "amorphous SiO₂/largely crystalline HfO₂ with an oxide layer of 75% C and 25% Lu", "family": "dipole layers between amorphous silica and largely crystalline hafnia", "design": {"dopant": "Lu", "codopant": "C", "share": 75}, "added_cations_1e14_per_cm2": {"C": 5.44, "Lu": 1.81}, "method": "Learned potentials made this structure. NEP89 quenched the two films, and PET-MAD relaxed them, and then, with every mass set to 25 u, melted the middle of the stack at 5000 K, held it at 3200 K for 4.5 ps, cooled it to 1400 K in 9 ps and then to 100 K, and relaxed it. r²SCAN at 500 eV (PAW, Γ point, dipole correction) then relaxed it for up to 12 steps, towards 0.12 eV/Å. Atoms tagged 0 stayed where the potentials put them, and those tagged 2 moved as one body. The undoped stacks' and crystalline oxides' values were calculated beforehand in the DFT code, with the same PAW files. A threshold shift is the vacuum step of a blank, which is the same stack with a layer of HfO₂, less this stack's. In trials with C alone, no chain of bonds joined the silica to the hafnia in 12 of 16 cells. The shift of such a cell is that of two separate faces with the oxide between them, and not of a bonded gate stack. About half of the carbon was free CO₂.", "check_against_measurements": "This method missed its check: for six elements, differences between mean shifts were 0.32 V off, where 0.25 was allowed and predicting no change gives 0.44. That supports a large change's direction, and not its size. The other quantities are unchecked. No measured shift was compared for C. No measured shift was compared for Lu.", "limits": "There is no silicon channel, gate metal or fixed charge, and the layer was put at the interface by hand. The potentials have no explicit long-range electrostatics. PET-MAD's energies favour large dipoles more than r²SCAN's do, so it probably exaggerates differences between layers. The slab's free faces can set its gap. The melt's height is fixed by an assumed volume for each oxide, which the added thickness mostly repeats.", "note": "This is one small glass. Its step scatters from glass to glass by 0.6 to 1.2 V, depending on the layer, so only the mean of many is a prediction. A state's shares are as the DFT code divides it among the atoms, and another division would give other shares.", "zero_of_the_shifts": "The blank only adds HfO₂ to HfO₂, which should shift nothing, yet its vacuum step lies 0.26 ± 0.05 V from that of the stack with no layer, for an unknown cause. So the zero of these shifts is unsure by about that much, and those from the blank were mostly more negative than the measured ones.", "threshold_shift_of_all_cells_V": {"mean": -0.466, "standard_error": 0.112, "cells": 119, "mean_from_the_stack_with_no_layer": -0.196}, "r2SCAN": {"vacuum_step_hafnia_less_silica_eV": -2.32, "slab_gap_eV": 3.127, "highest_filled_state_shares": {"O": 0.88, "Si": 0.03, "Hf": 0.0, "C": 0.0, "Lu": 0.08}, "lowest_empty_state_shares": {"O": 0.37, "Si": 0.0, "Hf": 0.63, "C": 0.0, "Lu": 0.0}, "threshold_shift_V": 1.354, "largest_force_left_eV_per_angstrom": 0.233, "dopants": {"C": {"effective_coordination_number": 2.16, "oxygen_bond_angstrom": 1.18, "share_of_its_oxygens_on_Si": 0.08, "share_of_its_oxygens_on_Hf": 0.15}, "Lu": {"effective_coordination_number": 4.89, "oxygen_bond_angstrom": 2.18, "share_of_its_oxygens_on_Si": 0.3, "share_of_its_oxygens_on_Hf": 0.4}}, "Si_O_Si_bridges": 45, "oxygens_on_one_Si": 6, "O_O_bonds": 0}, "HSE06_on_that_structure": {"vacuum_step_hafnia_less_silica_eV": -2.472, "slab_gap_eV": 4.287}, "structure_from_the_learned_potentials": {"cell_angstrom": [10.5, 10.5, 30.0], "elements": "O Si Si Si O O O Si O O O O O O O Si O O Si Si O O Si O O Si O O Si O Si O Si O Si O O O Si O O O O O Si Si O O O Si O O O O Si O O Si O O O O O Si O Si O Si Si Si O O O O Hf O O O Hf Hf O Hf O Hf Hf O O Hf O O O O Hf O O O O Hf Hf O O O Hf O O Hf O O O O Hf O Hf Hf O O Hf Hf Hf O O O O O O O O O Hf O O Hf Hf Hf Hf O O O O Hf O O O O C C O O C O O O O Lu O Lu C O C O O O C O O O O", "tags": "00010101100101010011101101110001011110000001000010010101011110101100010112121211111222221212111212222222112122211212121121221211112122121122211111111111111111111111111", "positions_angstrom": [[7.743, 0.365, 5.576], [9.655, 6.299, 8.194], [7.18, 1.645, 6.451], [9.744, 7.651, 10.948], [1.966, 5.513, 5.778], [3.07, 4.108, 9.771], [10.245, 7.582, 7.41], [2.085, 9.143, 10.311], [2.085, 0.201, 10.822], [6.762, 8.245, 5.381], [7.498, 1.3, 8.029], [10.149, 0.704, 11.158], [8.402, 5.485, 7.544], [7.553, 0.822, 16.61], [0.429, 5.288, 8.116], [10.374, 0.621, 12.809], [3.124, 0.401, 6.802], [3.268, 7.054, 7.54], [1.373, 8.691, 14.195], [3.109, 4.795, 11.234], [6.633, 9.993, 12.751], [9.973, 4.476, 5.824], [4.549, 7.248, 11.047], [2.828, 0.441, 17.025], [5.882, 6.712, 7.369], [0.895, 6.01, 12.63], [5.935, 7.932, 11.44], [7.06, 10.068, 10.128], [1.796, 0.036, 7.672], [5.55, 1.588, 6.251], [4.544, 6.226, 8.127], [0.637, 8.423, 10.577], [3.195, 3.532, 8.219], [9.251, 6.777, 9.669], [1.382, 3.131, 12.441], [0.973, 1.799, 13.244], [9.043, 0.883, 13.624], [1.057, 1.199, 8.567], [6.973, 10.341, 8.578], [4.412, 6.795, 5.242], [4.245, 4.676, 7.744], [9.366, 8.758, 5.39], [4.045, 2.17, 8.327], [4.252, 5.827, 11.826], [7.913, 9.271, 5.97], [8.308, 4.665, 6.147], [7.144, 5.593, 5.343], [2.264, 9.379, 8.718], [2.953, 3.611, 12.363], [2.872, 6.86, 5.962], [5.365, 10.351, 8.22], [4.781, 6.623, 9.607], [7.734, 9.245, 7.619], [3.298, 8.305, 11.003], [6.051, 6.814, 5.757], [1.074, 2.757, 10.859], [7.751, 3.126, 6.121], [7.025, 9.153, 11.483], [0.573, 9.668, 13.185], [2.718, 9.438, 14.696], [1.57, 7.154, 13.625], [1.903, 3.441, 7.207], [9.985, 6.611, 12.17], [0.908, 4.65, 6.684], [1.798, 5.773, 11.302], [3.64, 9.937, 15.99], [0.64, 10.018, 6.701], [0.274, 8.526, 6.21], [4.538, 0.976, 7.369], [0.932, 1.245, 10.257], [1.712, 7.989, 5.572], [8.542, 8.562, 11.489], [3.825, 8.539, 16.811], [2.158, 5.789, 22.937], [0.278, 2.328, 20.469], [10.131, 2.293, 22.73], [0.955, 9.341, 19.123], [2.159, 9.289, 22.94], [7.604, 2.09, 20.742], [6.499, 4.342, 18.801], [6.321, 7.796, 21.121], [2.555, 5.955, 20.594], [0.119, 1.547, 18.578], [3.625, 9.288, 24.337], [6.289, 0.545, 23.235], [7.404, 2.296, 22.938], [4.877, 5.794, 22.753], [6.289, 7.543, 23.236], [6.639, 2.425, 14.23], [4.92, 0.542, 24.71], [6.261, 3.639, 20.927], [7.735, 4.045, 24.754], [7.329, 7.58, 19.427], [3.709, 0.335, 19.99], [0.9, 4.418, 20.949], [7.402, 9.294, 22.94], [0.948, 0.498, 21.146], [3.625, 2.287, 24.337], [8.882, 2.293, 24.318], [10.174, 7.543, 24.685], [7.733, 0.546, 24.753], [10.13, 5.792, 22.73], [3.624, 5.788, 24.335], [4.876, 9.293, 22.754], [3.955, 3.422, 15.851], [10.091, 9.298, 20.513], [2.477, 7.537, 24.754], [5.691, 8.81, 18.849], [2.477, 4.038, 24.753], [4.92, 7.539, 24.71], [1.045, 0.538, 23.218], [7.448, 2.115, 18.781], [4.126, 2.536, 20.551], [1.045, 4.038, 23.215], [6.178, 0.608, 21.123], [2.476, 0.538, 24.758], [9.681, 5.627, 20.737], [8.882, 5.792, 24.318], [8.818, 0.598, 18.116], [0.36, 8.462, 15.504], [10.175, 4.04, 24.686], [5.717, 6.187, 18.638], [10.172, 0.543, 24.686], [4.92, 4.042, 24.711], [8.962, 7.552, 20.732], [4.878, 2.295, 22.754], [5.023, 0.228, 15.64], [6.554, 3.897, 16.946], [2.009, 0.486, 18.813], [0.898, 7.17, 21.052], [2.159, 2.287, 22.939], [4.117, 7.339, 18.305], [1.044, 7.539, 23.215], [8.88, 9.292, 24.318], [4.944, 9.361, 20.617], [7.404, 5.793, 22.938], [4.917, 2.875, 18.779], [9.07, 3.564, 20.659], [7.735, 7.543, 24.752], [6.289, 4.044, 23.236], [10.13, 9.293, 22.73], [9.085, 0.736, 20.451], [2.213, 2.354, 19.772], [8.538, 9.271, 18.955], [7.179, 3.184, 13.517], [9.831, 9.249, 15.8], [3.647, 7.775, 20.275], [2.681, 5.997, 18.665], [8.15, 3.359, 9.661], [7.687, 3.935, 12.82], [8.128, 5.612, 19.352], [8.991, 5.064, 15.179], [7.842, 7.149, 17.036], [5.772, 1.92, 16.99], [0.667, 4.457, 13.149], [7.362, 0.091, 14.546], [7.259, 7.039, 16.03], [4.061, 5.714, 16.155], [9.439, 4.455, 16.056], [7.068, 3.579, 10.008], [10.042, 10.158, 16.653], [8.727, 9.022, 15.244], [4.028, 4.568, 16.017], [9.237, 3.152, 9.319], [3.578, 4.327, 20.977], [6.64, 6.938, 15.069], [9.888, 3.854, 16.941]]}, "structure_after_r2SCAN": {"cell_angstrom": [10.5, 10.5, 30.0], "elements": "O Si Si Si O O O Si O O O O O O O Si O O Si Si O O Si O O Si O O Si O Si O Si O Si O O O Si O O O O O Si Si O O O Si O O O O Si O O Si O O O O O Si O Si O Si Si Si O O O O Hf O O O Hf Hf O Hf O Hf Hf O O Hf O O O O Hf O O O O Hf Hf O O O Hf O O Hf O O O O Hf O Hf Hf O O Hf Hf Hf O O O O O O O O O Hf O O Hf Hf Hf Hf O O O O Hf O O O O C C O O C O O O O Lu O Lu C O C O O O C O O O O", "tags": "00010101100101010011101101110001011110000001000010010101011110101100010112121211111222221212111212222222112122211212121121221211112122121122211111111111111111111111111", "positions_angstrom": [[7.743, 0.365, 5.576], [9.655, 6.299, 8.194], [7.18, 1.645, 6.451], [9.73, 7.632, 10.945], [1.966, 5.513, 5.778], [3.06, 4.051, 9.774], [10.245, 7.582, 7.41], [2.076, 9.113, 10.306], [2.093, 0.171, 10.822], [6.762, 8.245, 5.381], [7.498, 1.3, 8.029], [10.164, 0.598, 11.184], [8.402, 5.485, 7.544], [7.571, 0.422, 16.604], [0.429, 5.288, 8.116], [10.418, 0.479, 12.828], [3.124, 0.401, 6.802], [3.268, 7.054, 7.54], [1.437, 8.49, 14.144], [3.072, 4.741, 11.226], [6.602, 9.962, 12.726], [9.973, 4.476, 5.824], [4.523, 7.207, 11.053], [2.857, -0.153, 17.131], [5.882, 6.712, 7.369], [0.844, 5.903, 12.568], [5.916, 7.891, 11.437], [7.056, 10.046, 10.124], [1.796, 0.036, 7.672], [5.55, 1.588, 6.251], [4.544, 6.226, 8.127], [0.627, 8.396, 10.574], [3.195, 3.532, 8.219], [9.233, 6.777, 9.662], [1.326, 3.057, 12.42], [0.958, 1.715, 13.238], [9.098, 0.618, 13.7], [1.057, 1.199, 8.567], [6.973, 10.341, 8.578], [4.412, 6.795, 5.242], [4.245, 4.676, 7.744], [9.366, 8.758, 5.39], [4.045, 2.17, 8.327], [4.192, 5.792, 11.824], [7.913, 9.271, 5.97], [8.308, 4.665, 6.147], [7.144, 5.593, 5.343], [2.264, 9.379, 8.718], [2.891, 3.558, 12.358], [2.872, 6.86, 5.962], [5.365, 10.351, 8.22], [4.768, 6.598, 9.612], [7.734, 9.245, 7.619], [3.276, 8.267, 11.002], [6.051, 6.814, 5.757], [1.006, 2.702, 10.843], [7.751, 3.126, 6.121], [7.001, 9.116, 11.46], [0.66, 9.543, 13.201], [2.808, 9.153, 14.667], [1.611, 6.985, 13.544], [1.903, 3.441, 7.207], [9.955, 6.581, 12.16], [0.908, 4.65, 6.684], [1.729, 5.67, 11.236], [3.686, 9.431, 16.03], [0.64, 10.018, 6.701], [0.274, 8.526, 6.21], [4.538, 0.976, 7.369], [0.919, 1.187, 10.26], [1.712, 7.989, 5.572], [8.524, 8.536, 11.499], [3.827, 7.949, 16.706], [2.02, 5.279, 22.936], [0.188, 1.849, 20.479], [9.993, 1.784, 22.729], [0.834, 8.836, 19.13], [2.021, 8.78, 22.939], [7.501, 1.59, 20.752], [6.398, 3.866, 18.817], [6.202, 7.298, 21.117], [2.454, 5.451, 20.586], [0.028, 1.09, 18.592], [3.487, 8.778, 24.336], [6.151, 0.035, 23.234], [7.266, 1.786, 22.937], [4.738, 5.284, 22.752], [6.151, 7.033, 23.235], [6.551, 1.992, 14.334], [4.782, 0.032, 24.709], [6.149, 3.133, 20.945], [7.597, 3.535, 24.753], [7.211, 7.098, 19.423], [3.576, -0.165, 20.046], [0.792, 3.925, 20.958], [7.264, 8.785, 22.939], [0.837, -0.005, 21.142], [3.486, 1.778, 24.336], [8.743, 1.783, 24.317], [10.036, 7.034, 24.684], [7.595, 0.036, 24.752], [9.992, 5.283, 22.729], [3.486, 5.278, 24.334], [4.738, 8.784, 22.753], [3.931, 2.774, 15.806], [9.972, 8.789, 20.513], [2.338, 7.028, 24.752], [5.561, 8.325, 18.85], [2.339, 3.528, 24.752], [4.782, 7.03, 24.709], [0.907, 0.029, 23.217], [7.348, 1.624, 18.798], [4.027, 2.03, 20.547], [0.907, 3.528, 23.214], [6.064, 0.104, 21.125], [2.338, 0.028, 24.757], [9.572, 5.145, 20.73], [8.743, 5.282, 24.317], [8.752, 0.122, 18.141], [0.483, 8.199, 15.482], [10.037, 3.53, 24.685], [5.594, 5.695, 18.661], [10.034, 0.033, 24.685], [4.782, 3.532, 24.71], [8.836, 7.053, 20.74], [4.739, 1.785, 22.753], [5.079, -0.293, 15.744], [6.469, 3.444, 16.968], [1.9, -0.019, 18.844], [0.773, 6.665, 21.05], [2.021, 1.777, 22.938], [4.01, 6.836, 18.296], [0.906, 7.03, 23.214], [8.742, 8.783, 24.317], [4.82, 8.858, 20.62], [7.266, 5.284, 22.937], [4.824, 2.377, 18.785], [8.96, 3.077, 20.653], [7.597, 7.033, 24.751], [6.151, 3.534, 23.235], [9.992, 8.783, 22.729], [8.983, 0.24, 20.449], [2.114, 1.86, 19.784], [8.428, 8.779, 18.957], [7.063, 2.676, 13.527], [9.9, 8.868, 15.819], [3.526, 7.276, 20.279], [2.579, 5.496, 18.657], [7.591, 3.678, 9.895], [7.536, 3.368, 12.743], [8.022, 5.141, 19.335], [8.77, 4.592, 15.234], [7.576, 6.761, 16.991], [5.739, 1.436, 17.004], [0.583, 4.369, 13.107], [7.452, -0.311, 14.562], [7.069, 6.772, 15.937], [4.004, 5.081, 16.061], [9.225, 4.091, 16.176], [6.442, 3.847, 9.959], [10.041, 9.73, 16.734], [8.814, 8.596, 15.242], [3.989, 3.931, 15.945], [8.74, 3.511, 9.841], [3.472, 3.824, 20.968], [6.553, 6.79, 14.91], [9.701, 3.605, 17.12]]}, "run_times": ["melt and quench of 2 cells with the learned potential PET-MAD, 64 runs (167 atoms): 2,391 to 5,762 s each on 4 vCPUs (AMD EPYC, Intel Xeon).", "r²SCAN relaxation, 122 runs (167 atoms): 195 to 1,183 s each on 16 vCPUs (AMD EPYC, Intel Xeon).", "HSE06 single point, 4 runs (167 atoms): 502 to 599 s each on 16 vCPUs (AMD EPYC).", "r²SCAN relaxation (167 atoms): 534 s on 16 vCPUs (AMD EPYC)."]}